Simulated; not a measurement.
{"property": "core-level binding energies and their shifts (XPS)", "surface": "bare AlN(10-10)", "species": "Cl2 (chlorine), adsorbed whole. 1 of its Cl is bonded to 1 Al of the surface.", "structure_from": "r²SCAN+rVV10 in our DFT code relaxed it, after a search with a learned potential. It's the lowest structure found in which the adsorbate stays whole, but the search also met a lower product of a reaction. In that functional it lies at -1.28 eV from the clean slab and the free adsorbate.", "series": ["Core levels after adsorption of chlorinating gases on bare AlN(10-10), changing the gas", "Core levels after adsorption of Cl2 on the bare nonpolar faces of hexagonal semiconductors, changing the compound"], "slab": "The slab was cut from the bulk crystal, with 4 bilayers and a bare, relaxed back. The lowest 2 are held. Here its cell has 48 Al, 48 N and 2 Cl in all, on 0.93 nm², which makes 1.08 of the added species per nm².", "definition": "A binding energy is the energy that takes one electron out of that atom's core shell, with the other electrons relaxed and the nuclei held, as in the main line of an X-ray photoelectron spectrum (XPS). It counts from the clean face's vacuum level, with the substrate's own lines held where they are on the clean face, as spectra are aligned in practice. A measured spectrum counts from the sample's Fermi level, and so lies several eV lower, so it's the distances between the lines here, the substrate's included, that compare with one. A shift is this line less the other, so that a positive one is a higher binding energy. Its initial-state part is the change in the depth of the shell's Kohn–Sham level without a hole, and its final-state part is the rest, which is negative where the hole is better screened. Satellites, multiplets and vibrations are left out.", "method": "Plane-wave PAW DFT in VASP 6.6.1, in r²SCAN, HSE06 and PBEsol, all on that one structure, with a cutoff of 450 eV, real-space projectors, Gaussian smearing of 0.05 eV, the Γ point, and the Coulomb kernel cut off across the vacuum. The PAW files are Al_GW, N_GW and Cl_GW. Each energy is the difference of two self-consistent total energies, with and without the hole (ΔSCF). The hole is spherical and has no spin, and the rest of the core is frozen. The runs have no spin. The electron leaves the slab. Our own classical correction turns the thin slab, with a hole in every cell, into a thick solid with one hole. It treats the hole as a charge in a layered dielectric (after Komsa and Pasquarello, Phys. Rev. Lett. 110, 095505, 2013), whose permittivity is the slab's own answer to a field in r²SCAN. With a hole the bands' fillings are held, with few or no empty bands, so VASP's warnings of too few bands and of their order are expected. The energy is minimised until a step gains under 3 meV, or for at most 16 steps (twice, if those still gain over 30), in PBEsol from the ground state's orbitals, and then in each other functional from the last one's. That aims at the state which grows out of the ground state, though where the hole pulls an empty level down, electrons can drift into it. Charges are Bader's, from critic2, and count the hole's own. They're only a rough guide to a shift, since a hole makes its atom's basin swell, and the border between two atoms of one element moves easily. So a species' gain of Bader electrons overstates what the hole draws from the slab, most of all where its atom is bonded to the surface. A bond here is a distance within about 0.4 Å of the sum of two covalent radii.", "scale": "The calculation gives only differences, so each functional is made to match one measured line of each element, which no shift depends on: Cl 2p3/2 at 207.39 eV in HCl gas (as given by Beach, 1985); Al 2p3/2 at 72.7 eV from the Fermi level in aluminium (as given by Preobrajenski et al., 2021), with HSE06 made to match r²SCAN on AlCl3 gas instead; N 1s at 405.52 eV in NH3 gas (as given by Jana and Herbert, 2023). ", "known_errors": "Our lab check was on OH, water and small molecules on oxides, half of them on TiO₂. r²SCAN missed 14 measured shifts between two lines of one element in one sample by 0.30 eV on average, or 11% of their mean size (HSE06 by 0.31 eV and PBEsol by 0.29 eV), and by 1.1 at most, and had the right sign in 14 of the 14 of 0.2 eV or more. It missed 4 distances between lines of unlike elements by 0.34 eV on average, or 0.16% (HSE06 by 0.26 eV and PBEsol by 0.53 eV), and by 0.5 at most. That met our own marks. It had no case like this one, with such a species on this sort of substrate, so these values' errors may be larger. The scale of Al is set in a metallic crystal, and carries over to other materials less well. On such scales r²SCAN's binding energies of gases were off from measurements by -0.1 to +0.1 eV for Sn, -1.2 to -0.3 eV for Ti, -1.1 to -0.3 eV for Cr, +0.3 to +0.4 eV for Fe and +0.2 to +0.9 eV for Co (at most 0.3%), and no other element was tested. A distance between such a line and another element's has that error too, and shifts between like compounds should be surer. On the molecules by which we chose the PAW files, r²SCAN's shifts differed on average from those of all-electron PySCF, whose whole core relaxes, by 0.09 eV for Cl (3%; 7 molecules; 0.03 eV in the final-state part alone), 0.15 eV for Al (6%; 6 molecules; 0.09 eV in the final-state part alone) and 0.04 eV for N (1%; 8 molecules; 0.02 eV in the final-state part alone). In tests on a few insulators and semiconductors, a line moved by 0.03 eV on average and 0.16 at most with the holes twice as far apart, at the same coverage (21 holes, in PBEsol); by 0.03 eV on average and 0.10 at most with a thicker slab (9 holes, in PBEsol); by 0.01 eV on average and 0.08 at most with a finer k-mesh (15 holes, in PBEsol); by 0.03 eV on average and 0.13 at most with a cutoff of 600 eV and exact projectors (9 holes, in r²SCAN). Between our thin slabs of one compound, the distance of the substrate's own lines from each other varies by up to about 0.4 eV (0.7 in SrTiO₃). No shift of a surface species from a free molecule was checked against measurements, and such a one also has the error of the face's vacuum level. The lines are for this coverage, and include the field of the species in the other cells. In three PBEsol tests outside metals, a quarter of the coverage moved a line by 0.14 to 0.37 eV, or 14 to 27% of the species' change to the vacuum level. A line also depends on its structure: bonds 0.02 Å shorter moved one molecule's Hf 4f by 0.22 eV.", "substrate": {"about": "Its own lines are of a hole on one atom near the clean slab's middle, which is only 4 Å under its outermost atoms, moved by their initial-state shifts to the mean of that element's atoms there.", "binding_energy_eV": {"Al 2p3/2": {"r²SCAN": 77.53, "HSE06": 77.4, "PBEsol": 77.48}, "N 1s": {"r²SCAN": 401.11, "HSE06": 401.12, "PBEsol": 401.35}}, "electronic_permittivity_in_the_slab's_middle_in_r²SCAN": 4.4, "change_of_the_vacuum_level_from_the_clean_face's_in_r²SCAN_eV": 1.03}, "lines": [{"line": "Cl 2p3/2", "atom": "Cl1", "which_is": "Cl in Cl2, bonded to Cl, and to Al of the surface", "atoms_like_it_with_itself": 1, "bond_lengths_ang": {"Cl": [2.24], "surface Al": [2.24]}, "height_over_the_clean_face's_outermost_heavy_atom_ang": 2.0, "doubt": "Its energy was slow to settle, probably as electrons drifted into a level that the hole pulls down. So every functional's value may include some or all of that transfer, and a measured line may be split, or lie higher. ", "binding_energy_eV": {"r²SCAN": 204.92, "HSE06": 205.12, "PBEsol": 204.93}, "shifts": [{"from": "free Cl2's Cl bonded to Cl", "eV": {"r²SCAN": -3.0, "HSE06": -2.78, "PBEsol": -2.98}, "initial-state_part_in_r²SCAN_eV": -0.26, "final-state_part_in_r²SCAN_eV": -2.74}], "in_r²SCAN": {"bader_charge_without_and_with_the_hole_e": [-0.22, 0.16], "species'_gain_of_bader_electrons_with_the_hole": 0.42, "correction_for_the_hole's_images_already_included_eV": 3.55}}, {"line": "Cl 2p3/2", "atom": "Cl2", "which_is": "Cl in Cl2, bonded to Cl", "atoms_like_it_with_itself": 1, "bond_lengths_ang": {"Cl": [2.24]}, "height_over_the_clean_face's_outermost_heavy_atom_ang": 3.7, "binding_energy_eV": {"r²SCAN": 202.25, "HSE06": 202.28, "PBEsol": 202.39}, "shifts": [{"from": "free Cl2's Cl bonded to Cl", "eV": {"r²SCAN": -5.67, "HSE06": -5.62, "PBEsol": -5.52}, "initial-state_part_in_r²SCAN_eV": -2.63, "final-state_part_in_r²SCAN_eV": -3.04}], "in_r²SCAN": {"bader_charge_without_and_with_the_hole_e": [-0.28, 0.19], "species'_gain_of_bader_electrons_with_the_hole": 0.52, "correction_for_the_hole's_images_already_included_eV": 3.71}}, {"line": "Al 2p3/2", "atom": "Al3", "which_is": "surface Al bonded to 3 N, and to Cl of the species", "atoms_like_it_with_itself": 1, "bond_lengths_ang": {"N": [1.83, 1.84, 1.84], "species Cl": [2.24]}, "height_over_the_clean_face's_outermost_heavy_atom_ang": -0.1, "binding_energy_eV": {"r²SCAN": 78.37, "HSE06": 78.3, "PBEsol": 78.26}, "shifts": [{"from": "the substrate's own line", "eV": {"r²SCAN": 0.83, "HSE06": 0.89, "PBEsol": 0.78}, "initial-state_part_in_r²SCAN_eV": 0.77, "final-state_part_in_r²SCAN_eV": 0.06}], "in_r²SCAN": {"bader_charge_without_and_with_the_hole_e": [2.4, 2.65], "correction_for_the_hole's_images_already_included_eV": 3.42}}], "agreement_of_the_functionals": {"shifts_whose_sign_they_agree_on": 3, "shifts_whose_sign_they_disagree_on": 0, "their_mean_span": "0.16 eV, or 5% of the shifts' mean size"}, "clean_face's_top_atoms'_binding_energies_in_r²SCAN_eV": ["Al bonded to 3 N, 0.2 Å deep: 78.31", "Al bonded to 4 N, 0.8 Å deep: 77.14"], "structure": {"about": "In Å, with z along the outward normal. The atoms with lines are numbered, and the rest of the species and the slab's nearest atoms follow.", "cell_ang": [[10.556, 0.0, 0.0], [-4.685, 8.773, 0.0], [0.0, 0.0, 23.0]], "atoms": ["Cl1 0.00 0.00 0.00", "Cl2 0.66 -1.23 1.76", "Al3 0.38 -0.72 -2.08", "N -0.48 0.89 -2.04", "N -0.69 -2.02 -2.81", "N 2.06 -0.55 -2.81", "Al -0.97 -1.47 -4.63", "Al 1.76 -0.01 -4.63", "Al -2.17 0.69 -2.74", "Al 0.64 2.18 -2.74", "Al 0.20 -3.69 -2.73", "Al 2.96 -2.22 -2.73", "Al 3.08 0.82 -2.14", "Al -2.39 -2.10 -2.14", "N 1.85 -3.46 -1.98", "N 0.67 -1.26 -5.49", "N -1.86 0.20 -4.59", "N 0.87 1.66 -4.59"]}, "run_times": ["the ground state of a slab in VASP, in PBEsol and then r²SCAN and then HSE06, with its answer to a field (98 atoms): 946 s on 16 vCPUs (AMD EPYC).", "a core hole of a slab in VASP, in PBEsol and then r²SCAN and then HSE06, 3 runs (98 atoms): 319 to 412 s each on 16 vCPUs (AMD EPYC, Intel Xeon)."]}